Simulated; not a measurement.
{"formula": "SnF3", "space_group": "P4_2/mcm", "property": "band gap under pressure", "method": {"name": "r²SCAN, from cells of slightly less and more volume with the shape and atoms relaxed, at 0 K", "program": "dft", "known_error": "In our tests of r²SCAN on nine mostly stiff crystals without moments, the gap's dE/d ln V was on average 1.0 eV from the measured one and its dE/dP 7 meV per GPa, though a soft crystal's error per GPa can be many times that."}, "notes": ["The slopes leave out spin–orbit coupling, which can change them.", "The remaining notes are on the crystal's structure and ground state.", "The gap of a halide in r²SCAN is typically 25 to 35% too narrow, by our tests."], "caution": "Some of these results are doubtful; see the notes after them.", "structure": {"cell": {"a": 5.101, "c": 9.036}, "sites": [["Sn", "2a", 0, 0, 0], ["Sn", "2d", 0.5, 0.5, 0.25], ["F", "4i", 0.2754, 0.2754, 0], ["F", "8o", 0.1996, 0.1996, 0.3499]], "relaxed_in": "r²SCAN", "starting_structure": "a guess, made by putting other elements into another crystal's structure, and relaxing or resizing it with learned potentials"}, "values": {"gap_slope_with_pressure_meV_per_GPa": -88.2, "gap_slope_with_log_volume_eV": 5.98, "least_direct_gap_slope_with_log_volume_eV": 5.98, "hydrostatic_bulk_modulus_GPa": 67.8}, "ground_state": {"method": "r²SCAN", "program": "dft", "energy_above_hull_meV_per_atom": 25, "band_gap_eV": 3.33, "band_gap_with_spin_orbit_eV": 3.31, "magnetic_order": "none"}, "notes_on_the_results": {"notes": ["With 2% less and more volume (steps of 0.02 in ln V), and the shape and atoms relaxed, the pressure changes by +1.44 and −1.27 GPa, which is a bulk modulus of 67.8 GPa. Each 1% of volume changes a by 0.21% and c by 0.58%.", "The r²SCAN gap changes by −119 meV when squeezed and by +120 meV when stretched, so dE/d ln V is 5.98 eV and dE/dP is −88.2 meV per GPa.", "The gap stays direct, so the least direct gap has nearly the same slope.", "A small strain leads to a lower energy, so the structure may be unstable, and these results are for it with its symmetry kept.", "The remaining notes are on the crystal's structure and ground state.", "The crystal lies 25 meV per atom above another structure of this formula, one built by analogy with a form of SnGeF₆, in space group C2/c."]}, "run_times": {"this_property": ["r²SCAN relaxation in a fixed cell, 5 runs (16 atoms, 150 k-points): from 5 s (1 step) to 11 s (4 steps) on 16 vCPUs (AMD EPYC), summing to 39 s.", "r²SCAN single point with band energies, 3 runs (16 atoms, 75 k-points): from 11 s to 12 s (both of those: bands at 23 k-points) on 4 vCPUs (Intel Xeon), summing to 35 s.", "Together these used 13 vCPU-minutes."]}}